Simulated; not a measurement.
{"formula": "Ag2SnTeSe2", "space_group": "Cmc2_1", "property": "dielectric response", "method": {"name": "r²SCAN perturbation theory for the field, and r²SCAN+rVV10 finite displacements for the vibrations, at 0 K", "program": "dft", "known_error": "In our tests against measurements, in r²SCAN, electronic permittivities were typically 5% off (81 crystals)."}, "notes": ["The remaining notes are on the crystal's structure and ground state.", "The ground state's two gaps alone don't show whether spin–orbit coupling has inverted the bands.", "r²SCAN+rVV10 puts Cu's and Ag's filled d levels too high, so such a compound's gap is typically 0.6 to 1.1 eV too narrow, and can close."], "caution": "Some of these results are doubtful; see the notes after them.", "structure": {"cell": {"a": 12.781, "b": 7.557, "c": 7.246}, "sites": [["Ag", "8b", 0.1724, 0.1549, 0], ["Sn", "4a", 0, 0.3161, 0.4534], ["Te", "4a", 0, 0.3271, 0.8446], ["Se", "8b", 0.1682, 0.1672, 0.3611]], "relaxed_in": "r²SCAN+rVV10", "starting_structure": "a calculated one from the Alexandria database"}, "values": {"static_permittivity": null, "electronic_permittivity": null, "ionic_permittivity": null, "refractive_index": null, "principal_refractive_indices": null, "birefringence": null, "reflectance_below_the_gap": null, "electronic_polarisability_Å3_per_formula_unit": null, "static_permittivity_tensor": null, "electronic_permittivity_tensor": null, "born_charges_e": null, "infrared_active_frequencies_cm-1": null, "permittivity_that_each_adds": null, "other_optical_frequencies_cm-1": null, "highest_polar_longitudinal_frequency_cm-1": null}, "ground_state": {"method": "r²SCAN+rVV10", "program": "dft", "energy_above_hull_meV_per_atom": 61, "magnetic_order": "none"}, "notes_on_the_results": {"notes": ["The numbers that follow are only as calculated, and are too unsure to count as results. In r²SCAN+rVV10 the least direct gap is only 0.25 eV, under our limit of 0.3 eV, below which the response to a field may not be converged.", "Electronic permittivity ε∞, with the ions held: 10.08 along a, 11.03 along b and 11.63 along c, with a mean of 10.91. Well below the gap and above the vibrations, the mean gives a refractive index of 3.303, and the birefringence is 0.235. The least direct gap is only 0.25 eV in r²SCAN, whose gaps are usually too narrow, so the electronic permittivity and the figures that follow from it may be too large. In our tests r²SCAN's ε∞ was 7% above measurement in GaAs, but 29% in Cu₂O, whose band edge has d states.", "Born charges in e, as means over directions: Ag +1.23 (principal values +0.94, +1.35 and +1.40), Sn +2.94 (principal values +2.67, +2.78 and +3.38), Te −1.57 (principal values −2.99, −1.04 and −0.69), Se −1.92 (principal values −2.49, −1.72 and −1.54). For a shift and a field along c they are +1.32, +3.34, −2.32 and −1.83.", "Static permittivity, with the ions free and the cell held: 12.2 along a, 13.3 along b and 14.9 along c, with a mean of 13.5. Of the 2.57 that the ions add to the mean permittivity, 0.83 comes from the vibration at 150 cm⁻¹ (kinetic energy 51% Se, 26% Ag and 16% Sn), 0.45 from that at 150 cm⁻¹ (58% Se and 23% Ag) and 0.24 from that at 245 cm⁻¹ (55% Se and 44% Sn). The lowest vibration that adds 0.1 or more is at 38 cm⁻¹ (51% Ag, 19% Sn, 18% Se and 11% Te), and adds 0.14. The polar vibrations' mean frequency, weighted by what each adds and taken over inverse squares, is 108 cm⁻¹. That leaves out those under 38 cm⁻¹, which together add only 0.09.", "Optical vibrations at Γ, without the longitudinal shift, run from 17 to 245 cm⁻¹, and number 33. The lowest optical vibration's kinetic energy is 54% Ag, 20% Te and 17% Se, and the highest one's 55% Se and 44% Sn. With the field that a long polar wave brings, the highest frequency in any direction is 253 cm⁻¹.", "The lowest frequency is too near zero to tell whether the crystal would distort, since for such a vibration a real one under 20 cm⁻¹ can't be told from an imaginary one.", "Spin–orbit coupling may invert the bands, and these values, which leave it out, could then be far off."]}, "run_times": {"this_property": ["r²SCAN+rVV10 finite-difference Γ-point phonons with their ground state (12 atoms, 5×5×5 k-mesh): 13 s on one H100 GPU.", "r²SCAN DFPT permittivity and Born charges with their ground state (12 atoms, 5×5×5 k-mesh, further k-points of its own for the field's response): 10 min on 4 vCPUs (Intel Xeon 6975P-C).", "Together these used 41 vCPU-minutes and 13 s of an H100."]}}